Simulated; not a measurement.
{"material": "amorphous SiO₂/largely crystalline HfO₂ with an oxide layer of In, at 10.9×10¹⁴ cations/cm²", "family": "thinner and thicker dipole layers between amorphous silica and largely crystalline hafnia", "design": {"dopant": "In", "codopant": null, "share": 50, "cations": 12}, "added_cations_1e14_per_cm2": {"In": 10.88}, "method": "Learned potentials made this structure. NEP89 quenched the two films, and PET-MAD relaxed them, and then, with every mass set to 25 u, melted the middle of the stack at 5000 K, held it at 3200 K for 4.5 ps, cooled it to 1400 K in 9 ps and then to 100 K, and relaxed it. r²SCAN at 500 eV (PAW, Γ point, dipole correction) then relaxed it for up to 12 steps, towards 0.12 eV/Å. Atoms tagged 0 stayed where the potentials put them, and those tagged 2 moved as one body. The undoped stacks' and crystalline oxides' values were calculated beforehand in the DFT code, with the same PAW files. A threshold shift is the vacuum step of a blank, which is the same stack with a layer of HfO₂, less this stack's. The blank's layer has as many cations as this one. What HSE06 adds to the blank is taken from a blank with eight. No cell was tested for whether bonds still join the silica to the hafnia.", "check_against_measurements": "At this dose the method failed its check. With La, Al and Y, mean shifts from the blank were 0.37 V off, where predicting no shift gives 0.29, though the three came out in the measured order. From the stack with no layer, which wasn't the check's zero, they were 0.20 V off. The measured values were interpolated or scaled from other doses, and the other elements and quantities are unchecked at this one. No measured shift was compared for In.", "limits": "There is no silicon channel, gate metal or fixed charge, and the layer was put at the interface by hand. The potentials have no explicit long-range electrostatics. PET-MAD's energies favour large dipoles more than r²SCAN's do, so it probably exaggerates differences between layers. The slab's free faces can set its gap. The melt's height is fixed by an assumed volume for each oxide, which the added thickness mostly repeats.", "note": "This is one small glass. Its step scatters from glass to glass by 0.6 to 1.2 V, depending on the layer, so only the mean of many is a prediction. A state's shares are as the DFT code divides it among the atoms, and another division would give other shares.", "zero_of_the_shifts": "The blank only adds HfO₂ to HfO₂, which should shift nothing, yet its vacuum step lies 0.41 ± 0.05 V from that of the stack with no layer, for an unknown cause. So the zero of these shifts is unsure by about that much, and those from the blank were mostly more negative than the measured ones. This layer's mean shift is negative from the blank and positive from the stack with no layer, so the calculation doesn't show which way it moves a threshold.", "threshold_shift_of_all_cells_V": {"mean": -0.212, "standard_error": 0.07, "cells": 126, "mean_from_the_stack_with_no_layer": 0.197}, "r2SCAN": {"vacuum_step_hafnia_less_silica_eV": -1.051, "slab_gap_eV": 2.597, "highest_filled_state_shares": {"O": 0.95, "Si": 0.0, "Hf": 0.04, "In": 0.01}, "lowest_empty_state_shares": {"O": 0.57, "Si": 0.01, "Hf": 0.04, "In": 0.37}, "threshold_shift_V": -0.788, "largest_force_left_eV_per_angstrom": 0.118, "dopants": {"In": {"effective_coordination_number": 4.95, "oxygen_bond_angstrom": 2.127, "share_of_its_oxygens_on_Si": 0.14, "share_of_its_oxygens_on_Hf": 0.78}}, "Si_O_Si_bridges": 46, "oxygens_on_one_Si": 4, "O_O_bonds": 0}, "structure_from_the_learned_potentials": {"cell_angstrom": [10.5, 10.5, 30.0], "elements": "O O O O O Si Si O O O O O O O Si O O Si O O O Si Si Si Si O O Si O O O Si O Si O O O O O O O Si O O O Si O Si O O Si Si O O Si O Si O O Si Si O O O Si O Si O O Si O Si O O O O Hf Hf O Hf Hf O O O O O O O O Hf O O Hf Hf O Hf O Hf Hf O O O Hf O Hf Hf O Hf O Hf O O O O Hf O Hf Hf O Hf O Hf O Hf O O O O O O O O O O O O O O O Hf Hf Hf O O O O O In O O O In O O In In O O In O O In In O O O In O In In O O In In", "tags": "000100001100000111100001011101001111100100100110101111101101001110011110211212212211111222212122211111211222112122121222111211122212112221212112111111111111111111111111111111", "positions_angstrom": [[8.595, 2.858, 5.033], [7.49, 2.323, 7.343], [4.572, 2.184, 7.627], [4.694, 4.414, 11.982], [8.938, 7.068, 8.284], [7.246, 3.088, 5.934], [4.482, 1.883, 6.038], [7.182, 4.684, 6.216], [7.352, 3.67, 11.526], [5.114, 8.79, 8.999], [0.291, 10.341, 7.697], [3.583, 8.041, 5.581], [9.866, 8.601, 5.991], [5.073, 6.066, 6.145], [10.054, 2.414, 5.635], [9.966, 4.684, 11.412], [2.047, 5.316, 11.87], [5.035, 1.539, 9.117], [3.761, 0.603, 9.547], [5.875, 2.416, 5.354], [7.478, 7.368, 6.183], [3.532, 6.531, 6.185], [8.811, 2.454, 8.265], [3.956, 8.48, 11.735], [6.568, 6.095, 6.72], [8.728, 3.717, 9.265], [1.059, 9.922, 11.763], [2.011, 10.243, 13.022], [2.935, 6.519, 7.706], [3.496, 5.091, 9.747], [10.207, 0.818, 5.297], [3.209, 9.513, 6.169], [2.167, 4.676, 18.591], [10.41, 8.831, 11.447], [0.974, 9.947, 14.332], [3.186, 9.086, 13.032], [9.047, 1.154, 9.189], [2.65, 5.409, 5.371], [6.499, 6.269, 8.341], [5.319, 2.787, 10.08], [4.184, 0.282, 5.793], [2.167, 3.931, 5.912], [0.986, 5.624, 9.45], [8.343, 9.506, 7.81], [10.048, 2.59, 7.245], [7.654, 6.926, 9.297], [5.653, 2.11, 12.714], [9.527, 10.202, 8.707], [7.96, 5.943, 10.503], [0.786, 3.398, 5.209], [3.604, 5.416, 11.341], [9.916, 9.316, 14.321], [9.847, 9.314, 10.019], [2.978, 8.734, 10.434], [0.681, 5.717, 11.054], [2.064, 4.099, 7.547], [3.674, 9.513, 9.213], [5.923, 8.171, 15.236], [1.741, 9.798, 5.573], [8.505, 4.437, 10.702], [8.673, 8.107, 7.015], [3.147, 9.31, 7.771], [0.326, 7.268, 11.396], [4.171, 6.884, 11.792], [6.15, 9.425, 10.045], [3.262, 2.797, 5.508], [2.335, 5.307, 8.617], [7.353, 8.354, 10.035], [6.299, 0.476, 9.499], [5.772, 3.233, 11.591], [9.464, 8.936, 12.8], [0.245, 10.005, 6.107], [3.898, 2.703, 24.9], [4.802, 7.852, 19.108], [2.454, 2.561, 20.556], [1.456, 2.702, 24.961], [3.661, 0.871, 20.764], [2.605, 4.452, 24.535], [9.105, 7.951, 22.946], [1.011, 9.637, 19.591], [0.017, 6.201, 23.436], [9.146, 9.707, 24.897], [2.39, 0.51, 18.889], [4.986, 6.332, 21.318], [5.412, 9.879, 17.369], [4.98, 9.65, 21.206], [7.537, 7.852, 19.032], [9.145, 2.706, 24.899], [6.704, 2.704, 24.954], [2.604, 0.951, 24.534], [6.385, 0.954, 23.136], [0.254, 9.506, 17.521], [7.851, 4.453, 24.528], [1.483, 2.58, 18.754], [1.456, 9.7, 24.96], [0.019, 2.703, 23.431], [9.108, 0.96, 22.943], [9.097, 1.034, 20.895], [0.997, 6.138, 19.498], [7.786, 6.207, 21.101], [8.1, 6.457, 16.782], [10.27, 9.723, 21.29], [2.604, 7.95, 24.537], [2.551, 1.223, 13.035], [9.128, 8.051, 17.586], [5.267, 6.204, 23.426], [6.381, 4.454, 23.137], [7.852, 7.953, 24.529], [8.123, 9.904, 17.439], [4.736, 1.352, 17.132], [3.857, 0.954, 22.949], [10.044, 7.957, 19.425], [6.705, 6.204, 24.952], [3.898, 9.706, 24.906], [8.685, 7.996, 20.892], [3.856, 7.958, 22.95], [3.571, 7.886, 20.808], [7.854, 0.954, 24.526], [1.133, 0.953, 23.145], [0.02, 9.701, 23.43], [10.295, 6.058, 21.191], [8.956, 4.413, 20.816], [7.579, 4.579, 19.116], [5.267, 2.703, 23.428], [4.997, 2.689, 21.274], [10.17, 2.754, 21.398], [2.072, 7.914, 19.238], [1.131, 4.454, 23.149], [1.458, 6.201, 24.967], [3.9, 6.204, 24.903], [7.804, 9.905, 20.648], [6.706, 9.704, 24.954], [2.36, 5.291, 15.791], [0.06, 6.37, 17.534], [9.102, 4.46, 22.944], [3.854, 4.458, 22.947], [9.146, 6.203, 24.908], [5.138, 1.085, 19.286], [1.133, 7.948, 23.148], [3.644, 4.524, 17.024], [5.266, 9.704, 23.431], [6.136, 2.966, 19.517], [8.778, 2.908, 16.477], [6.383, 7.955, 23.138], [4.872, 4.549, 19.157], [7.209, 4.665, 14.404], [4.59, 3.251, 15.657], [6.889, 3.02, 15.478], [6.322, 2.561, 17.57], [5.023, 6.024, 16.81], [2.441, 6.125, 20.926], [4.184, 1.841, 14.076], [8.919, 10.418, 14.958], [10.264, 1.061, 19.249], [6.217, 6.222, 19.578], [4.472, 8.05, 16.95], [7.766, 2.527, 20.598], [3.3, 2.621, 17.799], [6.954, 9.863, 15.652], [9.991, 8.013, 15.32], [5.368, 9.3, 11.504], [9.027, 4.696, 17.483], [1.262, 6.952, 15.927], [2.464, 9.696, 21.069], [0.866, 1.78, 16.913], [6.055, 1.142, 15.316], [6.183, 9.595, 19.358], [3.532, 0.614, 15.68], [1.812, 10.418, 16.447], [3.568, 4.397, 20.857], [2.611, 8.441, 16.246], [10.26, 4.202, 19.181], [9.461, 0.994, 17.102], [6.577, 6.259, 15.348]]}, "structure_after_r2SCAN": {"cell_angstrom": [10.5, 10.5, 30.0], "elements": "O O O O O Si Si O O O O O O O Si O O Si O O O Si Si Si Si O O Si O O O Si O Si O O O O O O O Si O O O Si O Si O O Si Si O O Si O Si O O Si Si O O O Si O Si O O Si O Si O O O O Hf Hf O Hf Hf O O O O O O O O Hf O O Hf Hf O Hf O Hf Hf O O O Hf O Hf Hf O Hf O Hf O O O O Hf O Hf Hf O Hf O Hf O Hf O O O O O O O O O O O O O O O Hf Hf Hf O O O O O In O O O In O O In In O O In O O In In O O O In O In In O O In In", "tags": "000100001100000111100001011101001111100100100110101111101101001110011110211212212211111222212122211111211222112122121222111211122212112221212112111111111111111111111111111111", "positions_angstrom": [[8.595, 2.858, 5.033], [7.49, 2.323, 7.343], [4.572, 2.184, 7.627], [4.7, 4.352, 11.966], [8.938, 7.068, 8.284], [7.246, 3.088, 5.934], [4.482, 1.883, 6.038], [7.182, 4.684, 6.216], [7.37, 3.655, 11.502], [5.153, 8.806, 8.958], [0.291, 10.341, 7.697], [3.583, 8.041, 5.581], [9.866, 8.601, 5.991], [5.073, 6.066, 6.145], [10.054, 2.414, 5.635], [9.982, 4.665, 11.403], [2.065, 5.288, 11.856], [5.06, 1.532, 9.106], [3.799, 0.586, 9.552], [5.875, 2.416, 5.354], [7.478, 7.368, 6.183], [3.532, 6.531, 6.185], [8.811, 2.454, 8.265], [3.996, 8.423, 11.7], [6.568, 6.095, 6.72], [8.734, 3.727, 9.25], [1.101, 9.862, 11.714], [2.043, 10.162, 12.984], [2.935, 6.519, 7.706], [3.499, 5.069, 9.734], [10.207, 0.818, 5.297], [3.209, 9.513, 6.169], [2.255, 4.427, 18.486], [10.434, 8.795, 11.407], [1.026, 9.813, 14.284], [3.223, 9.013, 12.995], [9.046, 1.153, 9.19], [2.65, 5.409, 5.371], [6.499, 6.269, 8.341], [5.357, 2.792, 10.041], [4.184, 0.282, 5.793], [2.167, 3.931, 5.912], [0.984, 5.604, 9.438], [8.343, 9.506, 7.81], [10.048, 2.59, 7.245], [7.661, 6.917, 9.296], [5.696, 2.038, 12.646], [9.527, 10.202, 8.707], [7.978, 5.937, 10.502], [0.786, 3.398, 5.209], [3.624, 5.37, 11.328], [9.987, 9.155, 14.278], [9.852, 9.299, 10.0], [3.028, 8.684, 10.401], [0.701, 5.686, 11.04], [2.064, 4.099, 7.547], [3.705, 9.501, 9.197], [6.014, 7.904, 15.147], [1.741, 9.798, 5.573], [8.52, 4.43, 10.693], [8.673, 8.107, 7.015], [3.147, 9.31, 7.771], [0.364, 7.237, 11.361], [4.214, 6.829, 11.765], [6.18, 9.422, 10.025], [3.262, 2.797, 5.508], [2.335, 5.307, 8.617], [7.372, 8.344, 10.03], [6.329, 0.476, 9.496], [5.802, 3.194, 11.565], [9.497, 8.878, 12.751], [0.245, 10.005, 6.107], [3.958, 2.408, 24.798], [4.881, 7.586, 19.008], [2.531, 2.27, 20.45], [1.516, 2.407, 24.858], [3.73, 0.579, 20.669], [2.665, 4.157, 24.433], [9.166, 7.656, 22.844], [1.088, 9.357, 19.499], [0.077, 5.906, 23.334], [9.206, 9.412, 24.794], [2.481, 0.219, 18.782], [5.055, 6.036, 21.197], [5.468, 9.614, 17.258], [5.06, 9.364, 21.096], [7.617, 7.559, 18.92], [9.206, 2.411, 24.797], [6.764, 2.409, 24.851], [2.664, 0.656, 24.432], [6.445, 0.659, 23.033], [0.331, 9.233, 17.443], [7.911, 4.158, 24.425], [1.563, 2.323, 18.652], [1.516, 9.405, 24.857], [0.079, 2.408, 23.328], [9.168, 0.665, 22.84], [9.171, 0.736, 20.798], [1.081, 5.876, 19.399], [7.852, 5.906, 20.979], [8.221, 6.191, 16.664], [10.346, 9.435, 21.189], [2.665, 7.655, 24.434], [2.581, 1.142, 12.993], [9.205, 7.789, 17.502], [5.327, 5.909, 23.324], [6.441, 4.159, 23.034], [7.912, 7.658, 24.426], [8.188, 9.636, 17.387], [4.805, 1.088, 17.04], [3.918, 0.659, 22.846], [10.127, 7.663, 19.331], [6.765, 5.909, 24.85], [3.958, 9.411, 24.804], [8.76, 7.684, 20.798], [3.916, 7.663, 22.847], [3.654, 7.607, 20.706], [7.914, 0.659, 24.424], [1.193, 0.658, 23.042], [0.08, 9.406, 23.327], [10.36, 5.767, 21.082], [9.041, 4.112, 20.713], [7.664, 4.279, 19.008], [5.327, 2.408, 23.325], [5.075, 2.401, 21.169], [10.24, 2.459, 21.289], [2.162, 7.638, 19.149], [1.191, 4.159, 23.047], [1.518, 5.906, 24.865], [3.961, 5.909, 24.801], [7.891, 9.601, 20.535], [6.766, 9.409, 24.852], [2.543, 5.114, 15.711], [0.157, 6.114, 17.426], [9.163, 4.165, 22.842], [3.914, 4.163, 22.844], [9.206, 5.908, 24.805], [5.206, 0.799, 19.188], [1.193, 7.653, 23.045], [3.768, 4.283, 16.971], [5.327, 9.41, 23.328], [6.224, 2.664, 19.418], [8.875, 2.645, 16.381], [6.443, 7.66, 23.035], [4.952, 4.247, 19.036], [7.296, 4.399, 14.32], [4.71, 3.031, 15.605], [6.995, 2.744, 15.393], [6.438, 2.224, 17.482], [5.197, 5.764, 16.802], [2.516, 5.847, 20.83], [4.256, 1.668, 14.016], [8.992, 10.232, 14.956], [10.348, 0.776, 19.159], [6.286, 5.929, 19.438], [4.55, 7.768, 16.847], [7.844, 2.228, 20.493], [3.381, 2.365, 17.7], [7.015, 9.616, 15.596], [10.083, 7.808, 15.206], [5.392, 9.259, 11.474], [9.126, 4.427, 17.378], [1.33, 6.699, 15.812], [2.533, 9.416, 20.974], [0.955, 1.506, 16.838], [6.117, 0.886, 15.189], [6.272, 9.315, 19.242], [3.6, 0.392, 15.58], [1.914, 10.146, 16.4], [3.652, 4.116, 20.756], [2.694, 8.184, 16.153], [10.351, 3.913, 19.072], [9.541, 0.735, 17.018], [6.68, 5.997, 15.268]]}, "run_times": ["melt and quench of 2 cells with the learned potential PET-MAD, 64 runs (174 atoms): 3,226 to 5,689 s each on 4 vCPUs (AMD EPYC, Intel Xeon).", "r²SCAN relaxation, 127 runs (174 atoms): 132 to 1,174 s each on 16 vCPUs (AMD EPYC, Intel Xeon).", "HSE06 single point, 4 runs (174 atoms): 539 to 1,012 s each on 16 vCPUs (AMD EPYC, Intel Xeon)."]}